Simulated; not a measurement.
{"material": "amorphous SiO₂/largely crystalline HfO₂ with an oxide layer of 75% Y and 25% Mo", "family": "dipole layers between amorphous silica and largely crystalline hafnia", "design": {"dopant": "Y", "codopant": "Mo", "share": 25}, "added_cations_1e14_per_cm2": {"Mo": 1.81, "Y": 5.44}, "method": "Learned potentials made this structure. NEP89 quenched the two films, and PET-MAD relaxed them, and then, with every mass set to 25 u, melted the middle of the stack at 5000 K, held it at 3200 K for 4.5 ps, cooled it to 1400 K in 9 ps and then to 100 K, and relaxed it. r²SCAN at 500 eV (PAW, Γ point, dipole correction) then relaxed it for up to 12 steps, towards 0.12 eV/Å. Atoms tagged 0 stayed where the potentials put them, and those tagged 2 moved as one body. The undoped stacks' and crystalline oxides' values were calculated beforehand in the DFT code, with the same PAW files. A threshold shift is the vacuum step of a blank, which is the same stack with a layer of HfO₂, less this stack's.", "check_against_measurements": "This method missed its check: for six elements, differences between mean shifts were 0.32 V off, where 0.25 was allowed and predicting no change gives 0.44. That supports a large change's direction, and not its size. The other quantities are unchecked. No measured shift was compared for Mo. Measured with Y alone, in other stacks: −0.14 V for 0.1 nm of its oxide, and −0.22 V for 0.7 nm (Zheng et al., IEEE Transactions on Electron Devices, 2022).", "limits": "There is no silicon channel, gate metal or fixed charge, and the layer was put at the interface by hand. The potentials have no explicit long-range electrostatics. PET-MAD's energies favour large dipoles more than r²SCAN's do, so it probably exaggerates differences between layers. The slab's free faces can set its gap. The melt's height is fixed by an assumed volume for each oxide, which the added thickness mostly repeats.", "note": "This is one small glass. Its step scatters from glass to glass by 0.6 to 1.2 V, depending on the layer, so only the mean of many is a prediction. A state's shares are as the DFT code divides it among the atoms, and another division would give other shares.", "zero_of_the_shifts": "The blank only adds HfO₂ to HfO₂, which should shift nothing, yet its vacuum step lies 0.26 ± 0.05 V from that of the stack with no layer, for an unknown cause. So the zero of these shifts is unsure by about that much, and those from the blank were mostly more negative than the measured ones.", "threshold_shift_of_all_cells_V": {"mean": -0.419, "standard_error": 0.08, "cells": 128, "mean_from_the_stack_with_no_layer": -0.154}, "r2SCAN": {"vacuum_step_hafnia_less_silica_eV": -2.039, "slab_gap_eV": 1.849, "highest_filled_state_shares": {"Si": 0.04, "O": 0.94, "Hf": 0.0, "Y": 0.02, "Mo": 0.0}, "lowest_empty_state_shares": {"Si": 0.01, "O": 0.4, "Hf": 0.03, "Y": 0.01, "Mo": 0.56}, "threshold_shift_V": -0.103, "largest_force_left_eV_per_angstrom": 0.106, "dopants": {"Mo": {"effective_coordination_number": 4.04, "oxygen_bond_angstrom": 1.796, "share_of_its_oxygens_on_Si": 0.12, "share_of_its_oxygens_on_Hf": 0.5}, "Y": {"effective_coordination_number": 5.51, "oxygen_bond_angstrom": 2.274, "share_of_its_oxygens_on_Si": 0.38, "share_of_its_oxygens_on_Hf": 0.59}}, "Si_O_Si_bridges": 42, "oxygens_on_one_Si": 12, "O_O_bonds": 0}, "structure_from_the_learned_potentials": {"cell_angstrom": [10.5, 10.5, 30.0], "elements": "Si Si O O O Si O Si Si O O Si O O Si O O O O O O Si O O Si Si Si Si O O O Si O O O O Si O Si O O O O O Si O O O Si O O Si O Si O O Si O O O Si O Si O O O O O Si O Si O Hf O Hf O O O O O O O O O Hf Hf Hf Hf O O O O O O O Hf Hf Hf O O O O O Hf Hf O O O O Hf O Hf O O O Hf O Hf Hf O Hf O O Hf O O O O Hf Hf Hf O Hf O O O O O Hf O Hf O O O Y Y O O O O O O Y O Y Mo O Y Y O O O O O O O Mo", "tags": "11010011101110000100101101000010011000100000001101111100010111110011101111111111112121212122211211222122222122221212212212121221212111212111122211111111111111111111111", "positions_angstrom": [[1.062, 7.263, 14.041], [5.81, 7.624, 9.76], [6.332, 1.3, 5.469], [7.407, 6.532, 13.484], [5.314, 8.679, 8.677], [4.929, 1.329, 6.323], [2.514, 4.79, 13.331], [7.203, 3.628, 10.569], [2.229, 3.234, 16.123], [9.841, 3.925, 7.196], [6.953, 4.977, 11.49], [9.022, 1.392, 11.859], [9.108, 1.496, 13.48], [1.359, 10.039, 5.716], [8.41, 9.022, 7.663], [3.289, 8.158, 5.896], [5.456, 6.79, 6.692], [8.234, 2.694, 11.413], [3.045, 9.826, 7.909], [9.927, 9.384, 7.234], [4.591, 6.725, 10.239], [8.284, 3.799, 7.658], [2.531, 1.807, 10.527], [9.406, 8.428, 16.978], [10.483, 0.13, 6.361], [8.749, 7.459, 13.228], [7.74, 1.018, 6.244], [6.879, 6.454, 7.387], [4.402, 2.863, 6.403], [0.426, 1.409, 7.231], [0.968, 3.099, 12.094], [3.821, 6.833, 6.675], [3.861, 0.31, 5.633], [4.749, 6.023, 12.706], [3.737, 3.695, 15.76], [8.003, 7.577, 7.058], [0.567, 2.962, 7.622], [3.082, 6.84, 8.153], [1.036, 2.246, 10.636], [7.867, 2.301, 7.23], [8.279, 9.181, 9.255], [9.19, 0.723, 5.49], [6.716, 6.516, 9.006], [3.444, 5.372, 6.049], [4.472, 10.071, 8.682], [1.948, 3.514, 7.048], [5.81, 2.912, 10.361], [4.429, 10.359, 10.235], [2.856, 9.693, 6.278], [8.677, 8.681, 14.307], [10.362, 1.127, 11.001], [3.536, 5.834, 9.389], [6.531, 8.38, 10.995], [0.472, 5.695, 16.699], [8.104, 3.951, 9.25], [0.556, 2.949, 9.241], [3.469, 4.04, 6.998], [2.193, 1.923, 17.009], [7.447, 10.14, 7.025], [5.486, 9.089, 14.063], [6.29, 5.432, 12.892], [9.441, 0.456, 15.753], [3.15, 5.913, 12.349], [4.688, 0.913, 15.968], [3.98, 4.497, 8.503], [5.157, 0.792, 7.857], [2.689, 5.505, 10.796], [8.069, 10.5, 11.643], [2.046, 3.251, 13.281], [7.414, 4.981, 6.962], [8.002, 9.054, 10.842], [8.927, 8.041, 11.712], [0.698, 6.793, 20.201], [7.589, 10.359, 18.689], [7.597, 1.106, 20.412], [5.902, 2.644, 20.845], [5.554, 0.08, 20.487], [10.157, 6.652, 13.496], [5.566, 7.211, 16.183], [9.1, 2.584, 20.812], [3.009, 0.094, 19.322], [9.351, 0.023, 20.459], [2.364, 9.494, 24.522], [5.973, 4.803, 17.145], [2.362, 2.81, 22.997], [4.421, 8.982, 19.806], [5.861, 8.059, 23.002], [3.187, 0.231, 17.227], [4.112, 6.656, 22.516], [2.352, 2.175, 20.873], [9.363, 9.491, 24.527], [7.612, 9.178, 22.71], [2.361, 1.434, 24.469], [9.522, 5.187, 16.119], [0.518, 8.774, 19.336], [4.114, 0.145, 24.094], [9.04, 8.977, 19.13], [5.218, 2.57, 14.642], [2.362, 6.685, 24.472], [0.612, 9.178, 22.706], [0.615, 6.657, 22.515], [5.846, 1.347, 13.261], [0.612, 3.928, 22.704], [5.862, 2.811, 22.997], [7.613, 0.144, 24.095], [2.36, 4.243, 24.523], [7.61, 6.658, 22.516], [7.868, 4.895, 18.752], [4.111, 1.407, 22.513], [7.613, 5.394, 24.095], [0.615, 1.406, 22.511], [9.362, 2.81, 22.996], [9.207, 7.824, 20.861], [5.864, 4.239, 24.526], [9.666, 5.345, 20.408], [4.112, 5.394, 24.097], [7.614, 1.406, 22.512], [7.794, 6.289, 20.423], [0.613, 5.394, 24.094], [9.363, 6.681, 24.469], [6.401, 0.922, 17.408], [4.113, 3.928, 22.709], [2.593, 8.296, 20.875], [9.362, 8.06, 23.001], [6.829, 9.796, 16.137], [4.115, 9.181, 22.705], [9.362, 1.43, 24.465], [9.984, 2.862, 17.516], [2.363, 8.061, 22.999], [4.166, 1.625, 20.34], [0.613, 0.145, 24.093], [4.942, 2.003, 18.428], [4.1, 6.053, 20.449], [7.698, 7.444, 18.769], [5.862, 9.488, 24.531], [7.517, 2.36, 18.728], [9.363, 4.241, 24.524], [2.182, 5.603, 20.523], [9.359, 3.642, 19.179], [4.966, 9.733, 17.878], [6.01, 3.86, 18.976], [5.863, 1.428, 24.464], [7.613, 3.928, 22.707], [5.86, 6.68, 24.472], [3.986, 5.623, 17.123], [4.484, 1.591, 11.357], [4.06, 7.201, 18.779], [1.236, 6.671, 15.582], [7.096, 2.035, 15.754], [1.246, 3.032, 14.773], [6.039, 5.24, 20.512], [6.148, 4.239, 13.986], [1.083, 0.05, 20.662], [0.816, 8.869, 14.366], [7.441, 0.104, 14.093], [10.319, 9.445, 15.837], [3.417, 2.381, 13.346], [9.318, 2.773, 15.509], [7.598, 6.246, 16.915], [0.341, 6.264, 18.193], [4.092, 4.524, 19.015], [5.671, 7.804, 20.866], [3.414, 9.062, 15.945], [1.688, 4.579, 16.884], [2.306, 7.188, 13.004], [1.174, 9.934, 16.836], [5.205, 8.926, 15.753]]}, "structure_after_r2SCAN": {"cell_angstrom": [10.5, 10.5, 30.0], "elements": "Si Si O O O Si O Si Si O O Si O O Si O O O O O O Si O O Si Si Si Si O O O Si O O O O Si O Si O O O O O Si O O O Si O O Si O Si O O Si O O O Si O Si O O O O O Si O Si O Hf O Hf O O O O O O O O O Hf Hf Hf Hf O O O O O O O Hf Hf Hf O O O O O Hf Hf O O O O Hf O Hf O O O Hf O Hf Hf O Hf O O Hf O O O O Hf Hf Hf O Hf O O O O O Hf O Hf O O O Y Y O O O O O O Y O Y Mo O Y Y O O O O O O O Mo", "tags": "11010011101110000100101101000010011000100000001101111100010111110011101111111111112121212122211211222122222122221212212212121221212111212111122211111111111111111111111", "positions_angstrom": [[1.059, 7.108, 13.891], [5.772, 7.602, 9.749], [6.332, 1.3, 5.469], [7.422, 6.356, 13.501], [5.314, 8.679, 8.677], [4.929, 1.329, 6.323], [2.465, 4.656, 13.268], [7.166, 3.559, 10.505], [2.107, 2.95, 15.979], [9.841, 3.925, 7.196], [7.018, 4.864, 11.496], [8.986, 1.25, 11.734], [9.061, 1.388, 13.346], [1.359, 10.039, 5.716], [8.41, 9.022, 7.663], [3.289, 8.158, 5.896], [5.456, 6.79, 6.692], [8.107, 2.473, 11.261], [3.045, 9.826, 7.909], [9.927, 9.384, 7.234], [4.559, 6.703, 10.246], [8.284, 3.799, 7.658], [2.484, 1.653, 10.424], [9.285, 8.144, 16.702], [10.483, 0.13, 6.361], [8.757, 7.261, 13.097], [7.74, 1.018, 6.244], [6.879, 6.454, 7.387], [4.402, 2.863, 6.403], [0.426, 1.409, 7.231], [0.93, 2.995, 11.986], [3.821, 6.833, 6.675], [3.861, 0.31, 5.633], [4.753, 5.813, 12.685], [3.618, 3.38, 15.595], [8.003, 7.577, 7.058], [0.567, 2.962, 7.622], [3.082, 6.84, 8.153], [1.008, 2.131, 10.556], [7.867, 2.301, 7.23], [8.279, 9.181, 9.255], [9.19, 0.723, 5.49], [6.716, 6.516, 9.006], [3.444, 5.372, 6.049], [4.472, 10.071, 8.682], [1.948, 3.514, 7.048], [5.724, 2.975, 10.249], [4.429, 10.295, 10.241], [2.856, 9.693, 6.278], [8.696, 8.535, 14.112], [10.326, 1.015, 10.882], [3.522, 5.816, 9.372], [6.498, 8.319, 10.998], [0.362, 5.438, 16.44], [8.104, 3.951, 9.25], [0.556, 2.949, 9.241], [3.469, 4.04, 6.998], [2.081, 1.622, 16.832], [7.447, 10.14, 7.025], [5.421, 8.874, 13.731], [6.302, 5.26, 12.877], [9.32, 0.233, 15.571], [3.157, 5.765, 12.296], [4.58, 0.608, 15.673], [3.98, 4.497, 8.503], [5.157, 0.792, 7.857], [2.687, 5.394, 10.749], [8.096, 10.323, 11.622], [2.005, 3.111, 13.168], [7.414, 4.981, 6.962], [7.989, 8.91, 10.8], [8.888, 7.807, 11.571], [0.548, 6.426, 19.9], [7.435, 9.973, 18.384], [7.429, 0.718, 20.086], [5.725, 2.269, 20.508], [5.409, -0.292, 20.146], [10.172, 6.47, 13.319], [5.424, 6.912, 15.8], [8.958, 2.172, 20.491], [2.864, -0.315, 19.03], [9.165, -0.378, 20.158], [2.19, 9.068, 24.174], [5.825, 4.478, 16.802], [2.187, 2.384, 22.649], [4.284, 8.601, 19.462], [5.687, 7.633, 22.655], [3.056, -0.096, 16.926], [3.938, 6.23, 22.169], [2.177, 1.795, 20.532], [9.189, 9.064, 24.179], [7.437, 8.752, 22.362], [2.187, 1.008, 24.121], [9.446, 4.912, 15.804], [0.367, 8.427, 19.08], [3.94, -0.281, 23.746], [8.886, 8.588, 18.805], [5.161, 2.355, 14.507], [2.188, 6.259, 24.124], [0.438, 8.752, 22.359], [0.441, 6.231, 22.168], [5.803, 1.216, 13.076], [0.438, 3.502, 22.356], [5.688, 2.385, 22.649], [7.439, -0.282, 23.747], [2.186, 3.817, 24.176], [7.436, 6.232, 22.168], [7.695, 4.527, 18.411], [3.937, 0.981, 22.165], [7.438, 4.968, 23.748], [0.44, 0.98, 22.163], [9.188, 2.384, 22.649], [9.024, 7.422, 20.522], [5.689, 3.813, 24.178], [9.482, 4.962, 20.094], [3.938, 4.968, 23.75], [7.439, 0.98, 22.164], [7.603, 5.912, 20.062], [0.439, 4.968, 23.747], [9.188, 6.255, 24.122], [6.266, 0.564, 17.132], [3.938, 3.502, 22.361], [2.47, 7.757, 20.523], [9.188, 7.634, 22.653], [6.702, 9.483, 15.847], [3.941, 8.754, 22.358], [9.188, 1.004, 24.118], [9.93, 2.569, 17.268], [2.189, 7.635, 22.652], [4.0, 1.249, 20.001], [0.439, -0.281, 23.745], [4.768, 1.638, 18.103], [3.881, 5.681, 20.088], [7.526, 7.076, 18.408], [5.687, 9.062, 24.183], [7.358, 1.994, 18.418], [9.189, 3.815, 24.176], [1.986, 5.156, 20.136], [9.186, 3.288, 18.894], [4.818, 9.37, 17.543], [5.826, 3.514, 18.626], [5.689, 1.002, 24.116], [7.439, 3.502, 22.359], [5.685, 6.254, 24.124], [3.861, 5.37, 16.753], [4.455, 1.58, 11.226], [3.92, 6.853, 18.421], [1.189, 6.459, 15.411], [6.987, 1.737, 15.545], [1.172, 2.792, 14.603], [5.847, 4.87, 20.163], [6.178, 4.053, 13.95], [0.873, -0.26, 20.302], [0.781, 8.704, 14.167], [7.357, -0.073, 13.899], [10.185, 9.212, 15.6], [3.382, 2.26, 13.184], [9.216, 2.559, 15.272], [7.44, 5.907, 16.545], [0.132, 5.996, 17.916], [3.925, 4.185, 18.636], [5.516, 7.416, 20.524], [3.288, 8.8, 15.576], [1.579, 4.335, 16.67], [2.354, 7.062, 12.922], [1.047, 9.664, 16.629], [5.08, 8.645, 15.4]]}, "run_times": ["melt and quench of 2 cells with the learned potential PET-MAD, 64 runs (167 atoms): 3,238 to 5,527 s each on 4 vCPUs (AMD EPYC, Intel Xeon).", "r²SCAN relaxation, 128 runs (167 atoms): 131 to 953 s each on 16 vCPUs (AMD EPYC, Intel Xeon).", "HSE06 single point, 4 runs (167 atoms): 482 to 805 s each on 16 vCPUs (AMD EPYC, Intel Xeon)."]}